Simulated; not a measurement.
{"formula": "La2MgWO6", "space_group": "P-1", "property": "phonon spectrum", "method": {"name": "harmonic phonons by finite displacements in r²SCAN+U", "program": "Our DFT code for the forces and phonopy 4.13 for the interpolation, with our own scripts for the force constants and sums", "known_error": "In our tests of r²SCAN, 11 of 136 crystals with a measured structure had an imaginary mode, and in 7 crystals whose lowest mode was at 20i to 73i cm⁻¹, VASP's lay within 9 cm⁻¹ of it."}, "notes": ["The force constants are from frozen waves at 8 distinct wavevectors, on a superlattice that is at least 11 Å across.", "The LO–TO splitting is from Born charges and ε∞ found by perturbation theory in our DFT code with PBEsol+U, on the crystal as relaxed in PBEsol+U, with a U of 6.2 eV on W, so the longitudinal modes and the highest frequency are less sure than the rest.", "The zone's boundary is listed only where a wave doubles the cell.", "The dispersion's lines are in the reciprocal axes of the conventional cell, and run from Γ up to the wave that doubles the primitive cell. A point with * is interpolated, which is least sure for the lowest branches, and can make a real mode imaginary. At ζ = 0 the longitudinal modes have their shift for that direction.", "A negative frequency is an imaginary one.", "Wavevectors q are in the reciprocal axes of the conventional cell.", "The values leave out spin–orbit coupling.", "The remaining notes are on the crystal's structure and ground state.", "The gap in r²SCAN+U may be too narrow, but a U on Mo or W can also open a gap in a crystal that is really a metal.", "The magnetic orders were compared without spin–orbit coupling, which is strong on W, and can change which is lowest.", "r²SCAN+U can choose the wrong magnetic order, or give one to a crystal that really has none."], "caution": "Some of these results are doubtful; see the notes after them.", "structure": {"cell": {"a": 5.553, "b": 5.602, "c": 5.624, "alpha": 61.64, "beta": 61.52, "gamma": 60.45}, "sites": [["La", "2i", 0.2486, 0.2612, 0.237], ["Mg", "1a", 0, 0, 0], ["W", "1h", 0.5, 0.5, 0.5], ["O", "2i", 0.19, 0.3081, 0.8019], ["O", "2i", 0.2507, 0.8393, 0.6523], ["O", "2i", 0.3184, 0.7055, 0.1858]], "relaxed_in": "r²SCAN+U (U = 3 eV on W)", "starting_structure": "a calculated one from the Alexandria database"}, "values": {"has_imaginary_modes": true, "most_imaginary_frequency_cm-1": -69, "most_imaginary_at": "q = (0, 1/2, 1/2)", "highest_frequency_cm-1": 725, "optical_frequencies_at_gamma_cm-1": [96, 99, 109, 130, 142, 160, 164, 178, 235, 244, 262, 294, 309, 315, 331, 341, 360, 378, 380, 403, 424, 482, 540, 540, 546, 593, 724], "frequencies_at_zone_boundary_cm-1": {"q = (0, 1/2, 1/2)": [-69, 67, 98, 103, 116, 129, 130, 150, 153, 171, 199, 241, 254, 277, 292, 316, 319, 335, 363, 368, 396, 407, 432, 450, 481, 544, 558, 591, 642, 710], "q = (0, 1/2, 0)": [54, 83, 95, 106, 107, 112, 118, 165, 168, 178, 186, 212, 240, 255, 289, 310, 314, 328, 335, 364, 366, 381, 464, 498, 510, 527, 531, 587, 671, 722], "q = (1/2, 1/2, 1/2)": [56, 78, 83, 99, 108, 136, 154, 158, 167, 182, 237, 258, 269, 291, 300, 310, 314, 334, 342, 365, 373, 401, 417, 464, 498, 527, 544, 570, 664, 713], "q = (0, 0, 1/2)": [56, 81, 97, 101, 106, 117, 127, 155, 159, 185, 195, 206, 237, 239, 272, 293, 305, 327, 363, 378, 380, 385, 472, 487, 499, 512, 533, 581, 673, 721], "q = (1/2, 0, 0)": [59, 76, 86, 94, 121, 127, 144, 156, 158, 170, 211, 240, 284, 286, 302, 309, 316, 328, 349, 363, 375, 413, 431, 464, 493, 530, 540, 573, 664, 712], "q = (1/2, 0, 1/2)": [77, 79, 91, 94, 95, 132, 148, 152, 162, 181, 223, 249, 278, 286, 286, 297, 306, 334, 334, 343, 377, 400, 434, 485, 529, 539, 562, 590, 645, 696], "q = (1/2, 1/2, 0)": [79, 82, 84, 95, 97, 132, 145, 151, 163, 172, 230, 246, 266, 270, 272, 296, 309, 317, 323, 340, 365, 400, 470, 478, 538, 546, 566, 582, 623, 705]}, "dispersion_cm-1": {"(ζ, 0, 0)": {"ζ = 0": [0, 0, 0, 96, 99, 126, 130, 157, 160, 164, 178, 235, 253, 266, 309, 315, 329, 331, 360, 362, 379, 402, 424, 450, 482, 539, 540, 592, 638, 724], "ζ = 1/4*": [45, 50, 81, 99, 115, 130, 135, 139, 160, 166, 192, 241, 264, 280, 294, 308, 330, 334, 355, 362, 378, 413, 424, 457, 491, 513, 561, 579, 649, 719], "ζ = 1/2": [59, 76, 86, 94, 121, 127, 144, 156, 158, 170, 211, 240, 284, 286, 302, 309, 316, 328, 349, 363, 375, 413, 431, 464, 493, 530, 540, 573, 664, 712]}, "(0, ζ, 0)": {"ζ = 0": [0, 0, 0, 96, 99, 109, 130, 148, 160, 178, 184, 235, 244, 270, 304, 309, 331, 333, 358, 360, 378, 403, 424, 476, 482, 539, 545, 573, 662, 724], "ζ = 1/4*": [39, 55, 92, 100, 108, 115, 128, 141, 158, 170, 176, 232, 246, 275, 286, 307, 315, 332, 345, 358, 380, 388, 449, 488, 494, 530, 540, 583, 666, 724], "ζ = 1/2": [54, 83, 95, 106, 107, 112, 118, 165, 168, 178, 186, 212, 240, 255, 289, 310, 314, 328, 335, 364, 366, 381, 464, 498, 510, 527, 531, 587, 671, 722]}, "(0, 0, ζ)": {"ζ = 0": [0, 0, 0, 96, 99, 109, 130, 145, 160, 178, 185, 236, 245, 267, 295, 309, 318, 331, 360, 375, 379, 399, 424, 482, 500, 539, 541, 551, 667, 724], "ζ = 1/4*": [33, 51, 89, 96, 111, 119, 130, 149, 159, 168, 170, 228, 241, 266, 273, 299, 318, 329, 370, 373, 380, 382, 447, 489, 505, 518, 538, 569, 668, 724], "ζ = 1/2": [56, 81, 97, 101, 106, 117, 127, 155, 159, 185, 195, 206, 237, 239, 272, 293, 305, 327, 363, 378, 380, 385, 472, 487, 499, 512, 533, 581, 673, 721]}}, "density_of_states": {"bin_width_cm-1": 40, "percent_of_modes": [1, 5, 11, 10, 8, 4, 7, 10, 9, 8, 2, 5, 4, 6, 4, 0, 3, 3, 1], "percent_imaginary": 0.3}, "mean_frequency_cm-1": null, "zero_point_energy_meV_per_atom": null, "vibrational_entropy_J_per_K_mol_atoms": null, "isochoric_heat_capacity_J_per_K_mol_atoms": null}, "ground_state": {"method": "r²SCAN+U", "program": "our DFT code", "energy_above_hull_meV_per_atom": 40, "magnetic_order": "antiferromagnetic"}, "notes_on_the_results": {"notes": ["There are imaginary modes at 1 of the 8 wavevectors that were calculated. The lowest calculated mode is 69i cm⁻¹ at q = (0, 1/2, 1/2). It has 53% of its kinetic energy on La and 47% on O. O moves furthest. So the crystal would distort at 0 K, unless zero-point motion prevents it. Heat can make such a structure stable, which harmonic phonons can't show.", "The optical frequencies at Γ are without the shift of the longitudinal modes, which takes none above the highest.", "The sums over the modes don't count as values, since they need every mode to be real. With every imaginary mode, which is 0.3% of all, taken as a real one of the same size, the sums over the zone give a mean frequency of 310 cm⁻¹, a zero-point energy of 57.7 meV per atom, and at 298 K an entropy of 22.8 and a heat capacity of 20.2 J/(K·mol of atoms). The lowest gap in the spectrum runs from 593 to 623 cm⁻¹.", "The forces are those of its calculated antiferromagnetic order at 0 K.", "The remaining notes are on the crystal's structure and ground state.", "The lowest calculated mixture of competing phases rests on the fitted energy of W, with which that metal's compounds are usually off by 0.1 eV for each of its atoms, and seldom by over 0.3. Alloys and other metal-rich compounds of W are left out in r²SCAN+U, and one of them might lower the mixture."]}, "run_times": {"this_property": ["Our DFT code, r²SCAN+U single point, 151 runs (spin-polarised): from 16 s (20 atoms, 108 k-points) to 3.4 min (40 atoms, 54 k-points) on 16 vCPUs, summing to 3.0 h.", "Our DFT code, PBEsol+U single point, 4 runs (20 atoms, spin-polarised): from 8 s (24 k-points, light settings) to 22 s (36 k-points) on 4 vCPUs (Intel Xeon), summing to 53 s.", "Our DFT code, PBEsol+U single point (20 atoms, 150 k-points, spin-polarised): 19 s on 16 vCPUs (Intel Xeon).", "Our DFT code, PBEsol+U search for the lowest filling of the orbitals, 2 runs (20 atoms, 12 k-points, spin-polarised, light settings): 11 to 68 s each on 4 vCPUs (Intel Xeon).", "Our DFT code, PBEsol+U relaxation (20 atoms, 36 k-points, spin-polarised, 7 steps): 16 s on 16 vCPUs (AMD EPYC).", "Our DFT code, PBEsol+U single point with band energies, 2 runs (20 atoms, 150 k-points, spin-polarised): 25 s (bands at 51 k-points) and 40 s (bands at 142 k-points) on 16 vCPUs.", "Our DFT code, PBEsol+U DFPT permittivity and Born charges with their ground state (20 atoms, 60 k-points, further k-points of its own for the field's response, spin-polarised): 4.5 min on 16 vCPUs (Intel Xeon).", "phonopy, phonon spectrum and thermal properties from given force constants (10 atoms): 3 s on 4 vCPUs (AMD EPYC).", "phonopy, phonon density of states from given force constants (10 atoms): 2 s on 4 vCPUs (AMD EPYC).", "phonopy, phonon dispersion from given force constants (10 atoms): 1 s on 4 vCPUs (AMD EPYC).", "Together these used 50 vCPU-hours."]}}